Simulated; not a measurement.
{"about": "The threshold displacement energy is the least kinetic energy that one atom of a crystal has to be given for a defect to be left behind. It decides which ions and electrons damage the crystal in plasma etching, ion implantation and electron microscopy, and it depends strongly on the direction of the kick.", "case": "O, bonded to 2 Si, in Si2N2O (sinoite structure), kicked in one direction (about 3° off [1 0 0], 18° from pointing at a bonded neighbour)", "series": ["Displacing O, bonded to 2 Si, in Si2N2O (sinoite structure), as the kick's direction (indexed in axes of about 8.9, 5.5 and 4.8 Å) changes", "Displacing an atom Z, bonded to 2 A, in crystals A2X2Z of the sinoite structure, with the kick's direction fixed (about 3° off [1 0 0], 18° from pointing at a bonded neighbour), as the crystal changes"], "method": "Born–Oppenheimer molecular dynamics in r²SCAN, in VASP (plane waves to 400 eV, the PAW files Si_GW, N_GW_new, O_GW_new, the Γ point alone, no spin, and Gaussian smearing of 0.1 eV), in a cell of 200 atoms at the lattice constants of r²SCAN. One atom of the relaxed crystal is given the kick, and our own velocity Verlet integrator moves the atoms on VASP's forces. Friction on the half of the atoms that lie farthest from the kick stands in for the rest of the crystal. A trajectory ends once every atom is back on a site of its own element, though not necessarily its first one, or once the damage has stopped changing. What is left is then relaxed, and counts as damage if an atom is still out of place and the cell lies over 0.5 eV above the perfect one. The kick is raised in strides of 20%, or more while no atom gets far, and the first stride that leaves damage is halved. Where an atom first went over 1.8 bonds and came back, at under two thirds of the threshold, the kicks 9.5% on either side are tried too.", "limits": "The nuclei are classical and start at rest, with no thermal or zero-point motion, which would blur the threshold. The electrons stay in their lowest state without spin, so excited states and doping play no part. The cell as a whole is neutral, though a vacancy and an interstitial in it can take opposite charges. Damage counts as lasting if it's still there at the end, however small the barrier to its healing, so much of it may not survive at room temperature. A stronger kick doesn't always leave more damage, and a narrow window of damage can be missed between the kicks that were tried, or below them.", "tests_of_the_method": "The cell's size, the friction and the rules for ending a trajectory were tested without DFT, on 180 thresholds in eight classical models of Si, diamond, SiC, GaN, CdTe, quartz and MgO, against longer runs in cells of about 4,000 atoms with no friction, and with the damage relaxed in both. Of the thresholds for any damage, 60% were the same and 86% within 20%, but 8% differed by over a factor of 1.5, and those for a vacancy and an interstitial did about as well. In the same models a search in steps of 9.5% found a lower window of damage in a tenth of the cases, a median 30% lower. The PAW files' errors at short range are from two free atoms' energy in r²SCAN, in VASP at 400 eV, less that with all electrons, in PySCF. Of 24 relaxed vacancy–interstitial pairs that were drawn at random (in Al2O3, AlN, GaAs, Ge, MgO, Si3N4, SiC, SiGe, SiO2), and run for 0.5 ps at about 250 K, 24 lasted. ", "lab_check": "In oxides this method missed its check against measurements. It sets r²SCAN's least threshold for a vacancy and an interstitial, over 10 to 16 directions, against one study's least threshold for each atom, as measured by irradiation with electrons: Al in Al2O3, 16.4 against 18 eV (−9%, Radiation Effects 74, 181 (1983)); O in Al2O3, 21.6 against 76 eV (−72%, Radiation Effects 74, 181 (1983)); O in MgO, 19.7 against 49 eV (−60%, J. Chem. Phys. 90, 807 (1989)). Other measurements for O in Al2O3 run from 40 to 90 eV. The median error is 60%, against a pass mark of 25%. Of the 3 pairs whose measured values differ by a factor of 1.5 or more, 3 are in the right order, against a mark of 80%, and the error in their log ratios is 81% of those ratios' size, against a mark of 50%. That is 3 of the 6 atoms that were planned, and the rest were left out for their cost and their little use in chips. Our damage may be among any element and has to last only a picosecond or less, whereas a measurement is put down to one element, and sees only defects that last far longer. The cause of the miss isn't known. These lowest pairs were each run for 0.5 ps at about 280 K and at 890 K. That of O in Al2O3 healed in one of its two runs, but the next lowest, at 23.7 eV, lasted, as did the other two.", "crystal_in_r²SCAN": {"name": "Si2N2O (sinoite structure)", "axes_in_which_directions_are_indexed_Å": {"a": [8.882, 0.0, 0.0], "b": [0.0, 5.493, 0.0], "c": [0.0, 0.0, 4.853]}, "volume_per_atom_Å³": 11.84, "masses_Da": {"Si": 28.08, "N": 14.01, "O": 16.0}, "shortest_distance_between_the_supercell's_images_Å": 14.3, "the_struck_atom's_bonds_Å": {"Si": [1.63, 1.63]}, "the_struck_atom's_Bader_charge": -1.63, "mean_Bader_charges": {"Si": 3.12, "N": -2.3, "O": -1.63}}, "direction": {"name": "about 3° off [1 0 0], 18° from pointing at a bonded neighbour", "unit_vector": [0.999, -0.052, 0.001], "atoms_near_its_line": [{"element": "Si", "ahead_Å": 1.55, "aside_Å": 0.5}, {"element": "N", "ahead_Å": 2.55, "aside_Å": 0.9}]}, "threshold_displacement_energy_in_r²SCAN": {"for_any_lasting_damage": {"eV": 34.2, "between_eV": [32.6, 35.7]}, "for_a_vacancy_and_an_interstitial": {"eV": 34.2, "between_eV": [32.6, 35.7]}, "about": "Each is the middle of the two kicks that it lies between. The second needs an empty site: one that is left over when as many sites as possible are each given an atom of their own, within 0.8 of their shortest bond, or 0.65 for an atom of another element that has a nearer site. In this open network, an atom with up to four neighbours also fills its first site while it keeps half of them, and has no bond to its own element. And a left-over site with up to four neighbours counts as empty only if the changes in all the atoms' coordination numbers, taken without sign and with 2 more for each bond between anions, add up to more than its own number of neighbours. Otherwise the network is taken to have only switched bonds. The second is usually sought up to three times the first, or 153 eV. The first also counts switched bonds and swapped atoms, if they cost over 0.5 eV. Either counts damage among any of the crystal's elements, and not only the struck one."}, "kicks_tried_in_r²SCAN": [{"kick_eV": 11.9, "outcome": "no damage: the crystal healed", "farthest_move_of_the_struck_atom_Å": 1.22, "most_kinetic_energy_of_another_atom_eV": 5.9, "fs": 136, "steps": 63, "drift_in_energy_as_percent_of_the_kick": 1.9}, {"kick_eV": 14.3, "outcome": "no damage: the crystal healed", "farthest_move_of_the_struck_atom_Å": 1.43, "most_kinetic_energy_of_another_atom_eV": 7.1, "fs": 141, "steps": 68, "drift_in_energy_as_percent_of_the_kick": 1.9}, {"kick_eV": 17.2, "outcome": "no damage: the crystal healed", "farthest_move_of_the_struck_atom_Å": 1.64, "most_kinetic_energy_of_another_atom_eV": 8.9, "fs": 147, "steps": 72, "drift_in_energy_as_percent_of_the_kick": 1.4}, {"kick_eV": 20.6, "outcome": "no damage: the crystal healed", "farthest_move_of_the_struck_atom_Å": 1.83, "most_kinetic_energy_of_another_atom_eV": 10.7, "fs": 149, "steps": 73, "drift_in_energy_as_percent_of_the_kick": 0.9}, {"kick_eV": 24.8, "outcome": "no damage: the crystal healed", "farthest_move_of_the_struck_atom_Å": 1.94, "most_kinetic_energy_of_another_atom_eV": 13.1, "fs": 136, "steps": 72, "drift_in_energy_as_percent_of_the_kick": 0.1}, {"kick_eV": 29.7, "outcome": "no damage: the crystal healed", "farthest_move_of_the_struck_atom_Å": 2.52, "most_kinetic_energy_of_another_atom_eV": 15.7, "fs": 137, "steps": 75, "drift_in_energy_as_percent_of_the_kick": 0.2}, {"kick_eV": 32.6, "outcome": "no damage: the crystal healed", "farthest_move_of_the_struck_atom_Å": 3.25, "most_kinetic_energy_of_another_atom_eV": 17.2, "fs": 266, "steps": 124, "drift_in_energy_as_percent_of_the_kick": 0.4}, {"kick_eV": 35.7, "outcome": "damage (empty sites: 1 O; atoms between sites or sharing one: 1 O)", "farthest_move_of_the_struck_atom_Å": 3.99, "most_kinetic_energy_of_another_atom_eV": 18.9, "stored_energy_eV": 8.59, "fs": 520, "steps": 205, "drift_in_energy_as_percent_of_the_kick": 0.7}], "course_of_the_weakest_damaging_kick_in_r²SCAN": {"kick_eV": 35.7, "columns": ["fs", "the struck atom's distance from its site, Å", "its kinetic energy, eV", "the cell's potential energy, eV"], "rows": [[2.71, 0.53, 23.21, 11.88], [3.84, 0.69, 11.71, 20.28], [5.9, 0.83, 7.69, 11.41], [8.6, 0.93, 9.41, 7.26], [12.56, 1.13, 7.94, 11.59], [19.15, 1.56, 7.18, 14.02], [27.63, 2.15, 5.21, 19.38], [42.29, 3.05, 2.67, 24.72], [62.03, 3.43, 0.64, 27.85], [93.98, 3.98, 0.24, 25.17], [139.11, 3.42, 1.12, 19.07], [208.19, 2.8, 0.09, 19.48], [312.06, 2.73, 0.2, 15.44], [469.38, 2.89, 0.04, 13.46]], "highest_potential_energy": {"eV": 28.16, "as_percent_of_the_kick": 79, "fs": 75.2, "the_struck_atom's_distance_from_its_site_Å": 3.77}, "most_kinetic_energy_of_another_atom": {"element": "Si", "eV": 18.94, "fs": 7.6}, "closest_approaches_Å": {"N–N": 2.49, "N–O": 1.87, "N–Si": 1.4, "O–O": 1.34, "O–Si": 1.06, "Si–Si": 2.27}, "error_of_the_PAW_files_for_two_free_atoms_that_close_as_percent_of_the_kick": {"N–Si": 0.1, "O–O": 0.1, "O–Si": -2.5}}, "what_it_leaves_in_r²SCAN": {"kick_eV": 35.7, "the_struck_atom_ends": "between sites, 2.8 Å from its start", "empty_sites": [{"element": "O", "from_the_struck_atom's_site_Å": 0.0}], "atoms_out_of_place": 1, "those_atoms": [{"atom": "the struck O (number 8)", "moved_Å": 2.81, "nearest_site": "O", "from_that_site_Å": 1.23, "from_the_nearest_empty_site_or_its_periodic_image_Å": 2.81, "neighbours_Å": [["O", 1.52], ["Si", 1.82]]}], "atoms_that_took_a_like_atom's_site": 0, "stored_energy_eV": 8.59, "stored_as_percent_of_the_kick": 24}, "energies_by_method": {"about": "Single points in VASP, without spin, on the r²SCAN structures from the kick of 35.7 eV, each less the perfect cell's energy in the same method. They show how far the methods agree on the energies behind the threshold, and aren't thresholds themselves.", "potential_energy_of_its_highest_frame": {"r²SCAN": {"eV": 28.16}, "PBEsol": {"eV": 25.97, "percent_over_r²SCAN": -7.8}, "RPBE": {"eV": 26.37, "percent_over_r²SCAN": -6.4}, "HSE06": {"eV": 28.08, "percent_over_r²SCAN": -0.3}, "with_other_settings": {"r²SCAN on four k-points": {"eV": 28.16, "percent_over_r²SCAN": 0.0}}, "the_methods_agree_on_its_sign": true}, "energy_stored_in_the_relaxed_damage": {"r²SCAN": {"eV": 8.59}, "PBEsol": {"eV": 7.89, "percent_over_r²SCAN": -8.2}, "RPBE": {"eV": 7.76, "percent_over_r²SCAN": -9.6}, "HSE06": {"eV": 8.61, "percent_over_r²SCAN": 0.2}, "with_other_settings": {"r²SCAN on four k-points": {"eV": 8.6, "percent_over_r²SCAN": 0.1}}, "the_methods_agree_on_its_sign": true}, "spin": "In r²SCAN, a start from parallel moments on the atoms around the damage finds no lower state with spin."}, "projectiles_from_r²SCAN's_threshold_for_any_damage": {"about": "The least energy with which each could hand a free atom of this element 34.2 eV, in one head-on collision. These aren't a real ion's thresholds: it loses energy on its way in and pushes on several atoms at once, but in a compound can hand on more by way of another element's atom.", "ions_eV": {"H": 153.0, "He": 53.4, "B": 35.5, "F": 34.5, "Ar": 41.9, "As": 59.0, "Xe": 88.3}, "electron_keV": 207.0}, "structures": {"about": "Lengths are in Å, positions are Cartesian, and atoms are counted from 0.", "primitive_cell": {"symbols": ["Si", "Si", "Si", "Si", "N", "N", "N", "N", "O", "O"], "cell": [[4.4412, -2.7465, 0.0], [4.4412, 2.7465, 0.0], [0.0, 0.0, 4.8528]], "positions": [[1.5688, -0.8306, 0.0012], [7.3137, 0.8306, 2.4276], [7.3137, -0.8306, 0.0012], [1.5688, 0.8306, 2.4276], [1.9322, -0.6825, 1.6759], [6.9502, 0.6825, 4.1023], [6.9502, -0.6825, 1.6759], [1.9322, 0.6825, 4.1023], [4.4412, 1.5741, 4.5989], [4.4412, -1.5741, 2.1725]]}, "struck_atom_of_the_primitive_cell": 8, "supercell_in_primitive_vectors": [[2, 0, 2], [-2, -1, 1], [2, -2, -2]], "struck_atom_of_the_supercell": {"number": 8, "starts_at": [-4.442, 1.572, 9.448]}, "supercell_after_the_kick_of_35.7_eV": {"symbols": ["Si", "Si", "Si", "Si", "N", "N", "N", "N", "O", "O", "Si", "Si", "Si", "Si", "N", "N", "N", "N", "O", "O", "Si", "Si", "Si", "Si", "N", "N", "N", "N", "O", "O", "Si", "Si", "Si", "Si", "N", "N", "N", "N", "O", "O", "Si", "Si", "Si", "Si", "N", "N", "N", "N", "O", "O", "Si", "Si", "Si", "Si", "N", "N", "N", "N", "O", "O", "Si", "Si", "Si", "Si", "N", "N", "N", "N", "O", "O", "Si", "Si", "Si", "Si", "N", "N", "N", "N", "O", "O", "Si", "Si", "Si", "Si", "N", "N", "N", "N", "O", "O", "Si", "Si", "Si", "Si", "N", "N", "N", "N", "O", "O", "Si", "Si", "Si", "Si", "N", "N", "N", "N", "O", "O", "Si", "Si", "Si", "Si", "N", "N", "N", "N", "O", "O", "Si", "Si", "Si", "Si", "N", "N", "N", "N", "O", "O", "Si", "Si", "Si", "Si", "N", "N", "N", "N", "O", "O", "Si", "Si", "Si", "Si", "N", "N", "N", "N", "O", "O", "Si", "Si", "Si", "Si", "N", "N", "N", "N", "O", "O", "Si", "Si", "Si", "Si", "N", "N", "N", "N", "O", "O", "Si", "Si", "Si", "Si", "N", "N", "N", "N", "O", "O", "Si", "Si", "Si", "Si", "N", "N", "N", "N", "O", "O", "Si", "Si", "Si", "Si", "N", "N", "N", "N", "O", "O"], "cell": [[8.8825, -5.4931, 9.7056], [-13.3237, 2.7465, 4.8528], [0.0, -10.9861, -9.7056]], "positions": [[-7.34, -0.82, 4.84], [-1.6, 0.85, 7.3], [-1.53, -0.83, 4.84], [-7.26, 0.85, 7.31], [-6.99, -0.68, 6.53], [-2.11, 0.68, 8.95], [-1.82, -0.69, 6.52], [-6.77, 0.69, 8.96], [-4.14, -0.54, 7.62], [-4.55, -1.76, 6.81], [-7.28, -6.36, -0.01], [-1.57, -4.66, 2.44], [-1.6, -6.35, 0.0], [-7.32, -4.68, 2.41], [-6.95, -6.2, 1.67], [-1.95, -4.79, 4.11], [-1.93, -6.18, 1.69], [-6.95, -4.83, 4.09], [-4.45, -3.9, 4.64], [-4.44, -7.01, 2.19], [-2.87, -3.59, 0.0], [2.91, -1.91, 2.44], [2.86, -3.58, 0.0], [-2.87, -1.92, 2.44], [-2.51, -3.43, 1.68], [2.52, -2.05, 4.11], [2.53, -3.42, 1.69], [-2.5, -2.05, 4.11], [0.03, -1.17, 4.53], [0.01, -4.31, 2.2], [-2.87, -3.55, 4.89], [2.89, -1.9, 7.28], [2.91, -3.56, 4.86], [-2.86, -1.81, 7.33], [-2.51, -3.37, 6.56], [2.48, -2.06, 8.95], [2.54, -3.43, 6.53], [-2.48, -2.1, 8.98], [-0.04, -1.07, 9.44], [0.01, -4.29, 7.04], [-2.87, -3.59, 9.71], [2.87, -1.91, 12.13], [2.86, -3.57, 9.7], [-2.88, -1.92, 12.14], [-2.53, -3.44, 11.39], [2.51, -2.06, 13.8], [2.51, -3.43, 11.38], [-2.51, -2.06, 13.82], [-0.01, -1.19, 14.29], [-0.01, -4.31, 11.88], [1.57, -0.83, 0.01], [7.34, 0.84, 2.41], [7.32, -0.83, -0.02], [1.59, 0.84, 2.43], [1.97, -0.68, 1.68], [7.05, 0.68, 4.1], [6.99, -0.68, 1.66], [1.95, 0.69, 4.1], [4.47, 1.54, 4.58], [4.49, -1.55, 2.26], [-2.87, -9.08, -4.87], [2.86, -7.41, -2.42], [2.9, -9.07, -4.85], [-2.88, -7.4, -2.44], [-2.53, -8.92, -3.19], [2.5, -7.55, -0.75], [2.51, -8.92, -3.18], [-2.6, -7.56, -0.74], [-0.03, -6.7, -0.27], [-0.02, -9.77, -2.59], [-3.12, -9.07, 0.01], [2.84, -7.42, 2.43], [2.86, -9.07, 0.0], [-2.88, -7.4, 2.44], [-2.6, -8.93, 1.68], [2.49, -7.56, 4.11], [2.48, -8.92, 1.67], [-2.5, -7.55, 4.11], [0.0, -6.64, 4.59], [-0.04, -9.8, 2.15], [-2.86, -9.06, 4.86], [2.87, -7.41, 7.28], [2.86, -9.08, 4.85], [-2.87, -7.39, 7.29], [-2.5, -8.91, 6.54], [2.51, -7.56, 8.95], [2.52, -8.93, 6.53], [-2.51, -7.56, 8.96], [0.0, -6.68, 9.45], [0.01, -9.79, 7.03], [1.57, -6.33, -4.85], [7.31, -4.67, -2.43], [7.31, -6.33, -4.85], [1.56, -4.66, -2.42], [1.92, -6.18, -3.17], [6.93, -4.81, -0.75], [6.95, -6.18, -3.18], [1.9, -4.81, -0.74], [4.42, -3.92, -0.27], [4.44, -7.07, -2.68], [1.54, -6.33, 0.0], [7.15, -4.72, 2.41], [7.29, -6.33, -0.01], [1.58, -4.65, 2.44], [1.91, -6.17, 1.68], [6.94, -4.84, 4.09], [6.87, -6.21, 1.65], [1.97, -4.81, 4.11], [4.49, -3.83, 4.57], [4.41, -7.09, 2.18], [1.57, -6.31, 4.86], [7.31, -4.68, 7.28], [7.31, -6.35, 4.85], [1.58, -4.65, 7.28], [1.93, -6.17, 6.53], [6.93, -4.82, 8.95], [6.95, -6.19, 6.52], [1.94, -4.81, 8.96], [4.43, -3.89, 9.44], [4.44, -7.05, 7.03], [1.57, -6.33, 9.7], [7.32, -4.67, 12.13], [7.31, -6.33, 9.71], [1.56, -4.66, 12.13], [1.93, -6.18, 11.38], [6.97, -4.81, 13.8], [6.94, -6.18, 11.38], [1.92, -4.81, 13.81], [4.44, -3.94, 14.26], [4.44, -7.07, 11.9], [6.07, -3.54, 4.85], [11.71, -1.9, 7.27], [11.7, -3.55, 4.87], [6.04, -1.9, 7.26], [6.39, -3.43, 6.53], [11.39, -2.05, 8.96], [11.36, -3.43, 6.54], [6.39, -2.07, 8.95], [8.89, -1.17, 9.45], [8.88, -4.32, 7.04], [1.58, -11.81, -4.86], [7.33, -10.16, -2.42], [7.58, -11.81, -4.85], [1.56, -10.14, -2.42], [1.92, -11.66, -3.18], [6.94, -10.32, -0.75], [7.04, -11.68, -3.18], [1.95, -10.3, -0.75], [4.43, -9.41, -0.26], [4.46, -12.53, -2.67], [1.55, -11.8, 0.0], [7.32, -10.17, 2.43], [7.32, -11.82, 0.0], [1.53, -10.15, 2.42], [1.91, -11.67, 1.68], [6.95, -10.32, 4.11], [6.96, -11.68, 1.68], [1.9, -10.3, 4.1], [4.43, -9.44, 4.57], [4.44, -12.56, 2.16], [1.56, -11.82, 4.85], [7.31, -10.16, 7.29], [7.33, -11.83, 4.85], [1.57, -10.16, 7.28], [1.92, -11.68, 6.53], [6.94, -10.32, 8.96], [6.98, -11.68, 6.53], [1.94, -10.32, 8.95], [4.44, -9.41, 9.45], [4.45, -12.52, 6.96], [6.0, -9.08, -0.01], [11.76, -7.37, 2.44], [11.75, -9.05, 0.01], [5.97, -7.46, 2.43], [6.36, -8.95, 1.67], [11.4, -7.56, 4.11], [11.39, -8.9, 1.68], [6.36, -7.58, 4.1], [8.88, -6.68, 4.58], [8.88, -9.8, 2.18], [6.0, -9.09, 4.86], [11.75, -7.41, 7.29], [11.76, -9.08, 4.86], [6.01, -7.42, 7.28], [6.36, -8.94, 6.53], [11.39, -7.56, 8.96], [11.4, -8.93, 6.54], [6.38, -7.57, 8.95], [8.88, -6.66, 9.47], [8.88, -9.79, 7.03], [6.01, -14.56, -0.01], [11.77, -12.89, 2.43], [11.75, -14.56, 0.0], [6.01, -12.91, 2.42], [6.38, -14.42, 1.67], [11.42, -13.05, 4.11], [11.4, -14.4, 1.68], [6.37, -13.05, 4.1], [8.89, -12.18, 4.57], [8.89, -15.32, 2.15]]}}, "run_times": ["r²SCAN relaxation of the crystal's own cell in VASP (10 atoms): 422 s on 16 vCPUs (Intel Xeon).", "r²SCAN relaxation in VASP (200 atoms): 617 s on 32 vCPUs (Intel Xeon).", "a leg of a r²SCAN trajectory in VASP, 28 runs (200 atoms): 1,307 to 5,170 s each on 32 vCPUs (AMD EPYC, Intel Xeon).", "r²SCAN relaxation after a trajectory, in VASP (200 atoms): 1,075 s on 32 vCPUs (Intel Xeon).", "single points in VASP (r²SCAN, PBEsol, RPBE), 3 runs (200 atoms): 272 to 349 s each on 32 vCPUs (AMD EPYC).", "single point in VASP (r²SCAN), 4 runs (200 atoms): 330 to 724 s each on 32 vCPUs (AMD EPYC, Intel Xeon).", "single points in VASP (r²SCAN, HSE06), 3 runs (200 atoms): 1,499 to 1,629 s each on 32 vCPUs (AMD EPYC, Intel Xeon).", "r²SCAN single point in VASP, with Bader's charges by critic2 (200 atoms): 233 s on 32 vCPUs (AMD EPYC)."]}